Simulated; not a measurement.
{"formula": "ScCl3", "space_group": "R-3", "property": "relaxed structure and ground state", "method": {"name": "r²SCAN", "program": "dft", "in_general": "The crystal is relaxed with density functional theory in a plane-wave PAW code, using r²SCAN, a meta-GGA functional, with spin. DFT starts from a learned potential's guess (PET-MAD or PET-OMat) where that lies near the starting structure, and from the starting structure too where the guess goes far. A few collinear magnetic orders are tried wherever a moment survives, and the relaxation keeps the starting symmetry unless such an order lowers it. All this is at 0 K, for perfectly ordered crystals, without zero-point energy, spin–orbit coupling, a Hubbard U or long-range dispersion forces."}, "structure": {"cell": {"a": 6.414, "c": 18.35}, "sites": [["Sc", "6c", 0, 0, 0.1666], ["Cl", "18f", -0.0002, 0.3616, 0.5772]], "relaxed_in": "r²SCAN", "starting_structure": "a measured one from the Crystallography Open Database", "before_relaxation": {"space_group": "R-3", "cell": {"a": 6.378, "c": 17.79}, "sites": [["Sc", "6c", 0, 0, 0.1667], ["Cl", "18f", 0.001, 0.3457, 0.5791]]}}, "values": {"volume_Å3_per_atom": 27.24, "density_g_per_cm3": 2.31, "formation_energy_eV_per_atom": -2.446, "cohesive_energy_eV_per_atom": 4.43, "band_gap_eV": 4.25, "least_direct_gap_eV": 4.34, "magnetic_order": "none"}, "measured": ["Measured at 293 K: a = 6.378 Å and c = 17.790 Å (Acta Chemica Scandinavica, 1994; COD 1558410). The relaxed volume is 4.3% larger. In the measured cell, the relaxed fractional coordinates put every atom within 0.12 Å of its measured place."], "notes_on_the_results": {"notes": ["Relaxed ScCl₃: space group R-3, 8 atoms in the primitive cell, 27.24 Å³ per atom, 2.31 g/cm³", "Neighbours: Sc has 6 Cl at 2.49 Å [ScCl₆ octahedron, angles 84 to 94°]. Cl has 2 Sc at 2.49 Å (96° apart). The shortest Sc–Sc distance is 3.70 Å.", "The strongest bonds, judged by their lengths, form layers, and the shortest contact between those is Cl–Cl at 3.87 Å.", "Formation energy: −2.446 eV per atom, from hcp Sc (space group P6_3/mmc, ferromagnetic in r²SCAN, unlike the real metal; the moments lower it by about 40 meV per atom) and Cl₂ molecules.", "Cohesive energy: 4.43 eV per atom, from free atoms. The elements' own are Sc 4.03, Cl 1.30. The calculated values leave out spin–orbit coupling, which lowers the cohesive energy of this crystal by 0.04 eV per atom, to 4.39. That estimate has only the changes in the elements' own cohesive energies.", "Magnetism: no moments survive from a start with parallel spins.", "Band gap (r²SCAN): 4.25 eV, indirect, from a point near k = (0.23, −0.1, 0.03) to a point near k = (0.57, −0.29, 0.2). The least direct gap is 4.34 eV, at the zone-boundary point k = (0.5, 0, 0.5). Here k is in the reciprocal axes of the conventional cell."]}, "run_times": {"this_calculation": ["r²SCAN single point (8 atoms, 50 k-points, spin-polarised): 9 s on 4 vCPUs (AMD EPYC).", "r²SCAN relaxation (8 atoms, 50 k-points, 6 steps): 14 s on 4 vCPUs (AMD EPYC).", "r²SCAN relaxation (8 atoms, 200 k-points, 2 steps): 3 s on 16 vCPUs (AMD EPYC).", "r²SCAN single point with band energies, 3 runs (8 atoms, 50 k-points): from 5 s (bands at 15 k-points) to 8 s (bands at 65 k-points) on 4 vCPUs (AMD EPYC), summing to 20 s.", "Together these used 3.7 vCPU-minutes."]}}